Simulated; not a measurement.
{"formula": "YF3", "space_group": "Pnma", "property": "Bader charges", "method": {"name": "r²SCAN, with Bader's analysis of the density", "program": "our DFT code", "known_error": "In our tests on over 100 crystals, our DFT code's and VASP's mean charges of an element differed by 0.01 e in the median, and by about 0.3 e at most, in perchlorates, where our DFT code's match a calculation with all the electrons."}, "notes": ["A Bader charge is not an oxidation state: in a salt it's usually smaller, and in an alloy it also counts how the atoms share the space.", "Our own script averages the atoms' charges, and gives any maximum of the density on a bond between two like atoms of a non-metal or metalloid to those atoms.", "The remaining notes are on the crystal's structure and ground state.", "The gap of a halide in r²SCAN is typically 25 to 35% too narrow, by our tests."], "values": {"mean_charges_e": {"Y": 2.43, "F": -0.81}, "mean_basin_volumes_Å3": {"Y": 11.5, "F": 12.1}}, "structure": {"cell": {"a": 6.376, "b": 6.863, "c": 4.377}, "sites": [["Y", "4c", 0.1311, 0.25, 0.062], ["F", "4c", 0.4774, 0.25, 0.9118], ["F", "8d", 0.1653, 0.5632, 0.8796]], "relaxed_in": "r²SCAN", "starting_structure": "a measured one from the Crystallography Open Database"}, "ground_state": {"method": "r²SCAN", "program": "our DFT code", "energy_above_hull_meV_per_atom": 0, "magnetic_order": "none"}, "run_times": {"this_property": ["Our DFT code, r²SCAN single point with Bader charges (16 atoms, 192 k-points): 34 s on 4 vCPUs (Intel Xeon)."]}}